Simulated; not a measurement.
{"formula": "Cu3InTe4", "space_group": "P-4m2", "property": "orbital make-up of the electronic states", "method": {"name": "r²SCAN+rVV10, with Löwdin's projections of the states", "program": "our DFT code", "known_error": "In our tests on 61 crystals, our DFT code and VASP agreed within 0.05 eV on a centre and 1 point on a share nine times in ten, but another choice of orbitals often changes a share by 10 to 60% of itself, and typically moves a centre by 0.1 eV, or by 0.3 for an early metal's d and 0.7 for a metal's p."}, "notes": ["Our DFT code projects the states on free atoms' orbitals, made orthogonal by Löwdin's method, and our own script averages over energy, so counts and shares are approximate.", "A shell's centre is the mean energy of the middle 80% of its filled states, over all its element's atoms, and its marks are the means around their 10% and 90% points. Its count includes its share of the bonds, so a formally empty shell has one too.", "Energies are from the Fermi level, and states are counted down to −12 eV, or −17 for In 5s, In 5p, Te 5s and Te 5p. A shell may have gaps between its marks, so its centre is a mean and needn't be a level. Weight in a distant band can pull a mark far out, and the centre too.", "Densities of states are of both spins, and are converged to about 5%, except beside narrow peaks and in dips. Those at the Fermi level are averaged over about 0.1 eV, so beside a steep edge they take in its tail.", "The rest of the states lies in shells that aren't named, such as most elements' outer s, or in no orbital, as between the atoms. Most metals' empty p shells aren't projected on, so their neighbours' counts and shares take in part of that weight.", "These states are calculated without spin–orbit coupling, which would split In 5p and Te 5p."], "structure": {"cell": {"a": 4.262, "c": 11.912}, "sites": [["Cu", "1a", 0, 0, 0], ["Cu", "2f", 0.5, 0.5, 0.2309], ["In", "1d", 0, 0, 0.5], ["Te", "2g", 0, 0.5, 0.114], ["Te", "2g", 0, 0.5, 0.6521]], "relaxed_in": "r²SCAN+rVV10", "starting_structure": "a calculated one from the Alexandria database"}, "values": {"filled_shells": {"Cu 3d": {"electrons_per_atom": 9.7, "centre_eV": -2.56, "lower_mark_eV": -3.6, "upper_mark_eV": -1.3}, "In 5s": {"electrons_per_atom": 1.2, "centre_eV": -6.3, "lower_mark_eV": -11.5, "upper_mark_eV": -2.6}, "In 5p": {"electrons_per_atom": 1.7, "centre_eV": null, "lower_mark_eV": null, "upper_mark_eV": -1.3}, "Te 5s": {"electrons_per_atom": 1.8, "centre_eV": -11.4, "lower_mark_eV": -12.1, "upper_mark_eV": -7.7}, "Te 5p": {"electrons_per_atom": 4.5, "centre_eV": -2.94, "lower_mark_eV": -5.1, "upper_mark_eV": -0.5}}, "states_at_the_fermi_level_per_eV_per_atom": 0.44, "mean_states_per_eV_per_atom_in_ranges_from_the_fermi_level": {"−1.5 to 0 eV": 0.78, "−0.3 to 0 eV": 0.63, "0 to 0.3 eV": 0.38, "0 to 1.5 eV": 0.17}, "shares_at_the_fermi_level_percent": {"Te 5p": 64, "Cu 3d": 27, "Te 5s": 2, "In 5p": 1, "In 5s": 1, "the rest": 5}, "states_at_the_fermi_level_per_eV_per_atom_of_its_element": {"Cu 3d": 0.32, "In 5s": 0.029, "In 5p": 0.052, "Te 5s": 0.014, "Te 5p": 0.57}}, "ground_state": {"method": "r²SCAN+rVV10", "program": "our DFT code", "energy_above_hull_meV_per_atom": 36, "magnetic_order": "none"}, "notes_on_the_results": {"notes": ["Part of In 5p lies far down, among the s bands, which pull its lower mark down to −11.8 eV, and can pull its centre too, which comes out at −4.87 eV, so neither is given as a value.", "Within 1.5 eV of the Fermi level the density of states, per eV and atom and averaged over about 0.1 eV, is highest (1.08) at −1.35 eV. It stays above half of that from −2.78 to −0.08 eV, which reaches beyond those 1.5 eV. Unaveraged, it is under 0.002, as in a gap or a very light band, from about +0.93 to +1.43 eV."]}, "run_times": {"this_property": ["Our DFT code, r²SCAN+rVV10 single point with density of states (8 atoms, 192 k-points, 1,536-point k-mesh for the density of states): 29 s on 16 vCPUs (AMD EPYC)."]}}